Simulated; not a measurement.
{"formula": "NbVF6", "space_group": "Fm-3m", "property": "infrared spectrum", "method": {"name": "r²SCAN+U (U = 1 eV on V), from the harmonic vibrations at Γ and the Born charges, with those charges from Berry phases, and with the electronic permittivity in HSE06", "program": "dft", "known_error": "In our tests of r²SCAN on 200 measured infrared and Raman lines of 41 crystals, half of the frequencies were within 1.6% and nine in ten within 7%, soft ones worst, but no intensity was compared with a measurement; none of those tests was on a magnet."}, "notes": ["In our tests HSE06's electronic permittivity was 5% below the measured one in MnO, and 7 to 25% below PBEsol+U's in four oxides.", "By symmetry, the optical modes are A1g + Eg + T2g, seen in Raman spectra alone; 3T1u, seen in infrared spectra alone; and T1g + T2u, seen in neither.", "Only a few kinds of bond are examined in naming a mode's motion, so it may also stretch others.", "The magnetic order has less symmetry than the atoms, and the modes are averaged over its domains, so any splitting that it causes is left out.", "The lines are at their harmonic, transverse frequencies, and a negative one is imaginary. Stability away from Γ wasn't calculated. Intensities are areas, averaged over directions and for a mole of the formula as it's written. A relative one has the largest as 100, and is null where symmetry forbids the line. Only the main shares of the kinetic energy are given.", "The remaining notes are on the crystal's structure and ground state.", "r²SCAN+U can choose the wrong magnetic order, or give one to a crystal that really has none."], "caution": "Some of these results are doubtful; see the notes after them.", "values": {"infrared_active_lines": 3, "strongest_line_cm-1": 539, "its_intensity_km_per_mol": 2774, "total_intensity_km_per_mol": 3091, "highest_polar_longitudinal_frequency_cm-1": 654, "lines": [{"frequency_cm-1": -20, "symmetry": "T1g", "relative_intensity": null, "raman_active": false, "kinetic_energy": "F 100%"}, {"frequency_cm-1": 157, "symmetry": "T2g", "relative_intensity": null, "raman_active": true, "kinetic_energy": "F 100%"}, {"frequency_cm-1": 176, "symmetry": "T2u", "relative_intensity": null, "raman_active": false, "kinetic_energy": "F 100%"}, {"frequency_cm-1": 233, "symmetry": "T1u", "relative_intensity": 11, "raman_active": false, "kinetic_energy": "F 75%, Nb 17%"}, {"frequency_cm-1": 319, "symmetry": "T1u", "relative_intensity": 0, "raman_active": false, "kinetic_energy": "V 69%, Nb 30%"}, {"frequency_cm-1": 539, "symmetry": "T1u", "relative_intensity": 100, "raman_active": false, "kinetic_energy": "F 80%, Nb 17%", "motion": "stretches Nb–F and V–F"}, {"frequency_cm-1": 546, "symmetry": "Eg", "relative_intensity": null, "raman_active": true, "kinetic_energy": "F 100%", "motion": "stretches Nb–F and V–F"}, {"frequency_cm-1": 603, "symmetry": "A1g", "relative_intensity": null, "raman_active": true, "kinetic_energy": "F 100%", "motion": "stretches Nb–F and V–F"}]}, "structure": {"cell": {"a": 8.072}, "sites": [["Nb", "4a", 0, 0, 0], ["V", "4b", 0.5, 0.5, 0.5], ["F", "24e", 0.2462, 0, 0]], "relaxed_in": "r²SCAN+U (U = 1 eV on V)", "starting_structure": "a calculated one from the Materials Cloud three-dimensional crystals database, as copied in the data set Massive Atomic Diversity"}, "ground_state": {"method": "r²SCAN+U", "program": "dft", "energy_above_hull_meV_per_atom": 11, "magnetic_order": "antiferromagnetic"}, "notes_on_the_results": {"notes": ["The Born charges, as means over directions and each element's atoms, are 5.07 for Nb, 1.94 for V and −1.17 for F. A line's dipole needn't follow from the mean Born charges, since their principal values run from −2.49 to −0.51 for F. A flat surface's strongest phonon polariton, at which the permittivity is −1, lies at 624 cm⁻¹.", "The lowest vibration at Γ, at 20i cm⁻¹, is too near zero to tell whether the crystal would distort.", "The remaining notes are on the crystal's structure and ground state.", "Another structure of this formula, one from the Materials Project in space group R-3, lies 5 meV per atom below the crystal.", "In its magnetic order, a distortion strains the crystal by up to 0.7% and shifts atoms by up to 0.03 Å, which is averaged out in the structure that is given.", "The crystal has moments on Nb, which has no U, and in our tests on such compounds the gap in r²SCAN+U was typically a third of HSE06's."]}, "run_times": {"this_property": ["r²SCAN+U finite-difference Γ-point phonons with their ground state (16 atoms, 150 k-points, spin-polarised): 13 min on 16 vCPUs (AMD EPYC).", "r²SCAN+U single point with Berry-phase polarisation, 11 runs (16 atoms, 245 k-points, spin-polarised): 64 s to 3.6 min each on 16 vCPUs, summing to 19 min.", "HSE06 single point (16 atoms, 36 k-points, spin-polarised): 38 s on 16 vCPUs (AMD EPYC).", "HSE06 DFPT permittivity and Born charges with their ground state (16 atoms, 36 k-points, 144-point k-mesh for the field's response in a reduced basis, 18-point k-mesh for the exact exchange in that response, spin-polarised): 45 min on 32 vCPUs (AMD EPYC).", "Together these used 33 vCPU-hours."]}}